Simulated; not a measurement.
{"formula": "LiGe3P3", "space_group": "Pmc2_1", "property": "spin–orbit splittings at the band edges", "method": {"name": "r²SCAN with spin–orbit coupling", "program": "dft", "known_error": "In our tests on 11 semiconductors with no atom heavier than tellurium, r²SCAN's split-off energies were typically 5% under the measured ones (in Carrier and Wei, arXiv:cond-mat/0403409), while its gaps are usually too narrow, and its spin splittings have had only one test against measurement (Sakano et al., arXiv:1205.3005)."}, "notes": ["The bands, and so the gap, were made self-consistent with spin–orbit coupling, with no atom moved.", "Coordinates of k are in the reciprocal axes of the conventional cell.", "The remaining notes are on the crystal's structure and ground state.", "The gap in r²SCAN is typically 20 to 30% too narrow, by our tests."], "structure": {"cell": {"a": 3.616, "b": 7.983, "c": 10.037}, "sites": [["Li", "2a", 0, 0.1412, 0], ["Ge", "2a", 0, 0.1863, 0.2817], ["Ge", "2a", 0, 0.4942, 0.359], ["Ge", "2b", 0.5, 0.297, 0.5956], ["P", "2a", 0, 0.2541, 0.737], ["P", "2b", 0.5, 0.1009, 0.4253], ["P", "2b", 0.5, 0.4365, 0.0026]], "relaxed_in": "r²SCAN", "starting_structure": "a calculated one, made by putting other elements into a structure from the Materials Project or the Crystallography Open Database and relaxing it with the learned potential PET-OMat"}, "values": {"r²SCAN_gap_without_the_coupling_eV": 1.11, "r²SCAN_gap_with_the_coupling_eV": 1.11, "valence_top_at": "zone-boundary point k = (0, 0.5, 0)", "conduction_bottom_at": "zone-boundary point k = (0.5, 0, 0)", "valence_spin_splitting_meV": 0, "valence_spin_splitting_coefficient_α_eV_Å": "under 0.05", "conduction_spin_splitting_meV": 0, "conduction_spin_splitting_coefficient_α_eV_Å": "under 0.05"}, "ground_state": {"method": "r²SCAN", "program": "dft", "energy_above_hull_meV_per_atom": 3, "magnetic_order": "none"}, "notes_on_the_results": {"notes": ["Without the coupling, neither edge is a threefold level that lies clear of the other bands, so no split-off energy is given.", "Spins at the valence edge: the band's two branches lie within 1 meV of each other. Near the zone-boundary point k = (0, 0.5, 0) they have no splitting that is linear in k, or one with a coefficient under 0.05 eV Å. The fit gives about 0.044, which is too small to be resolved here.", "Spins at the conduction edge: the band's two branches lie within 1 meV of each other. Near the zone-boundary point k = (0.5, 0, 0) they have no splitting that is linear in k, or one with a coefficient under 0.05 eV Å. The fit gives about 0.006, which is too small to be resolved here."]}, "run_times": {"this_property": ["r²SCAN+SOC single point with band energies (14 atoms, 40 k-points, with a search for the band edges over many further k-points): 29 s on 16 vCPUs (AMD EPYC)."]}}